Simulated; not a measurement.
{"formula": "Mn2CoPd9", "space_group": "P4/mmm", "property": "relaxed structure and formation energy", "method": {"name": "r²SCAN", "program": "dft", "known_error": "On magnetic metals in our tests, it missed measured formation enthalpies by 0.08 eV per atom and volumes by 2% on average. Its competing phases and elements may have used any of our builds. Put on one zero, their energies agreed within 0.13 meV per atom in nine of ten, but about one magnetic run in fifty ended in another state."}, "notes": ["A learned potential took the relaxation's first steps, and DFT finished it. No distortion of lower symmetry was looked for, except any that an order of spins or orbitals brings, so the crystal may be unstable against one.", "The hull is built from a list of measured and predicted phases of these elements, in the same method. Most of those were relaxed by a learned potential and then loosely by DFT, which in a few left the potential's cell as it was.", "In our tests the cohesive energies of 22 transition metals missed by 0.4 eV per atom on average, and a compound carries its elements' errors in proportion.", "The states at the Fermi level are averaged over about 0.1 eV.", "A label such as Pd1 counts that element's sites, in the structure's order.", "Our list of phases has no other structure of this formula, so none was compared.", "r²SCAN puts the magnetic metals Cr, Fe and Co too low in energy beside many of their compounds, so one that has been made can seem unstable, most of all where that element is among its competing phases. In our tests, the formation energies of CoSb, Co₂P, Zr₂Co, HfCo₂, FeGe, FeSi and Cr₃Si lay about 0.1 to 0.2 eV per atom above measured ones, but those of Pt's alloys with Cr or Fe (CrPt₃, FePt, FePt₃ and Fe₃Pt) lay about as far below.", "r²SCAN can give a metal moments that are too large, or that the real one lacks, and can choose the wrong order."], "values": {"formation_energy_eV_per_atom": -0.239, "energy_above_hull_meV_per_atom": 18, "cohesive_energy_eV_per_atom": 4.25, "band_gap_eV": 0.0, "states_at_fermi_level_per_eV_per_atom": 0.79, "unenhanced_sommerfeld_coefficient_mJ_per_K2_per_mol_of_atoms": 1.87, "density_g_per_cm3": 10.65, "volume_Å3_per_atom": 14.64, "magnetic_order": "ferromagnetic", "kind_of_order_is_decided_in_this_method": true, "net_moment_μB_per_formula_unit": 13.21, "dimensions_of_bonding": 3, "is_polar": false, "nearest_neighbours_Å": {"Co–Pd": 2.72, "Pd–Pd": 2.72, "Mn–Pd": 2.74}, "neighbours": {"Mn": "12 Pd (4 at 2.74, 4 at 2.76 and 4 at 2.77 Å) [cuboctahedron]", "Co": "12 Pd (8 at 2.72 and 4 at 2.74 Å) [cuboctahedron]", "Pd1": "8 Pd at 2.72 Å and 4 Co at 2.74 Å [cuboctahedron]", "Pd2": "8 Pd (4 at 2.74 and 4 at 2.77 Å) and 4 Mn at 2.76 Å [cuboctahedron]", "Pd3": "4 Mn at 2.74 Å and 8 Pd (4 at 2.76 and 4 at 2.77 Å) [cuboctahedron]", "Pd4": "2 Co at 2.72 Å, 8 Pd (2 at 2.72, 4 at 2.74 and 2 at 2.76 Å) and 2 Mn at 2.77 Å [cuboctahedron]"}, "shortest_distances_of_other_pairs_Å": {"Mn–Mn": 3.87, "Co–Co": 3.87, "Mn–Co": 3.9}, "lowest_mixture_of_other_formulas": [{"formula": "MnPd5", "space_group": "Cmmm", "share_of_atoms": 0.625, "formation_energy_eV_per_atom": -0.261, "structure_is_by_analogy": true}, {"formula": "Mn3Pd11", "space_group": "Cmmm", "share_of_atoms": 0.292, "formation_energy_eV_per_atom": -0.321, "structure_is_from": "our own calculations"}, {"formula": "Co", "share_of_atoms": 0.083}], "energy_above_that_mixture_meV_per_atom": 18}, "structure": {"cell": {"a": 3.871, "c": 11.728}, "sites": [["Mn", "2g", 0, 0, 0.3325], ["Co", "1a", 0, 0, 0], ["Pd", "1c", 0.5, 0.5, 0], ["Pd", "2e", 0, 0.5, 0.5], ["Pd", "2h", 0.5, 0.5, 0.3314], ["Pd", "4i", 0, 0.5, 0.1631]], "relaxed_in": "r²SCAN", "before_relaxation": {"source": "a calculated one from the Alexandria database", "space_group": "P4/mmm", "cell": {"a": 3.9, "c": 11.735}, "sites": [["Mn", "2g", 0, 0, 0.3332], ["Co", "1a", 0, 0, 0], ["Pd", "1c", 0.5, 0.5, 0], ["Pd", "2e", 0, 0.5, 0.5], ["Pd", "2h", 0.5, 0.5, 0.3314], ["Pd", "4i", 0, 0.5, 0.1627]]}}, "notes_on_the_results": {"notes": ["The formation energy is relative to antiferromagnetic δ-Mn (lower in r²SCAN than its usual form), ferromagnetic fcc Co (lower in r²SCAN than its usual form) and fcc Pd (ferromagnetic in r²SCAN, unlike the real metal; the moments lower that metal by about 10 meV per Pd atom)."]}, "run_times": {"relaxation_and_ground_state": ["The learned potential PET-OMat, first guess at the structure, which DFT may not use (12 atoms): 9 s on 4 vCPUs (Intel Xeon).", "r²SCAN single point, 8 runs (12 atoms, spin-polarised): from 16 s (50 k-points) to 57 s (243 k-points, light settings) on 4 vCPUs (Intel Xeon), summing to 4.2 min.", "r²SCAN single point, 13 runs (spin-polarised): from 14 s (24 atoms, 100 k-points, light settings) to 2.0 min (48 atoms, 64 k-points, light settings) on 16 vCPUs (Intel Xeon), summing to 9.2 min.", "r²SCAN relaxation, 2 runs (spin-polarised): 23 s (12 atoms, 200 k-points, 5 steps) and 96 s (24 atoms, 294 k-points, 4 steps) on 16 vCPUs (Intel Xeon).", "r²SCAN single point, 2 runs (24 atoms, spin-polarised): 37 s (100 k-points, light settings) and 6.8 min (294 k-points) on 16 vCPUs (Intel Xeon).", "r²SCAN relaxation (24 atoms, 294 k-points, spin-polarised, 6 steps): 13 min on 32 vCPUs (Intel Xeon).", "r²SCAN single point with band energies (12 atoms, 588 k-points, bands at 126 k-points, spin-polarised): 57 s on 16 vCPUs (Intel Xeon).", "Together these used 13 vCPU-hours."]}}